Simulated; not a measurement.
{"material": "Pa-3 PdSb₂(100) on Fm-3m TiN(100)", "family": "joints between two conductors", "design": {"substrate": "TiN", "film": "PdSb2", "fit": 1}, "method": "One abrupt interface between two stoichiometric slabs in vacuum, at 0 K, with the film strained to the substrate. Indices are on the axes of each space group's standard setting. Each crystal was relaxed beforehand in r²SCAN+rVV10 in VASP. The learned potential PET-MAD ranked its faces and endings, and with D3 chose the arrangement, and but for magnetic metals and some other magnets set the film's thinning and inner displacements and each slab's far face, which DFT holds as they are. r²SCAN+rVV10 in our DFT code (PAW, 480 eV, dipole correction) relaxed up to 6 Å on each side of the interface, and the same atoms of each slab alone, for up to three pairs of endings. The values are those of the pair with the highest work of separation less the cost of its two cuts, which is the potential's less what the bare slabs gain in DFT.", "check_against_measurements": {"summary": "The works were compared with published values for 30 pairs. The 6 pairs of solid elements, whose values rest on estimated surface energies, were 0.27 J/m² off (root mean square), but the 24 of a metal on a carbide, nitride or boride, mostly measured as liquid drops and then raised by 28% (the median by which the solid metals' calculated surface energies exceed their liquids' measured surface tensions), were 1.3 J/m² too high on average, and their differences hardly beat predicting none (1.15 against 1.26 J/m²). The work functions of 41 faces, nearly all of elements, were 0.31 eV off, and 0.11 eV too low on average. Works between other compounds, and the distance, are unchecked. About a fifth of the library was added after this comparison: most of its magnets, ordered alloys and semimetals, every crystal of over 24 atoms, and those with Pr, Nd or a noble gas.", "properties": {"work of separation": {"bar": "missed, with an error in a change of 1.18 J/m², against a bar of 0.45 and 1.44 for predicting no change", "least_change_taken_as_resolved": "1.45 J/m²"}, "contact potential": {"bar": "missed, with an error in a change of 0.41 eV, against a bar of 0.30 and 0.82 for predicting no change", "least_change_taken_as_resolved": "0.45 eV"}}}, "warnings": ["Nothing tests how far the two crystals would react in time, or whether this interface could be grown. Other faces, endings or oxygen contents can give very different values."], "substrate": {"formula": "TiN", "space_group": "Fm-3m", "lattice_lengths_A": [4.233, 4.233, 4.233], "face": "(100)", "cells_in_the_ending": 1, "outer_planes_before_relaxing": "TiN, TiN at 2.1 Å", "on_the_relaxed_bare_face": "each element's outermost atom lies at a depth of 0.0 Å for N and 0.2 Å for Ti", "bare_work_function_eV": 2.86}, "film": {"formula": "PdSb2", "space_group": "Pa-3", "lattice_lengths_A": [6.495, 6.495, 6.495], "face": "(100)", "cells_in_the_ending": 1, "outer_planes_before_relaxing": "Sb₂, Pd₂ at 0.8 Å, Sb₂ at 1.6 Å", "on_the_relaxed_bare_face": "each element's outermost atom lies at a depth of 0.0 Å for Sb and 0.8 Å for Pd", "note": "The lattice lengths are the unstrained crystal's, and the bare levels the strained film's.", "bare_work_function_eV": 4.61}, "fit": "1 cell of PdSb₂(100) on 5 of TiN(100), with [001] along [01-3], in 44.8 Å² and 84 atoms; the film is strained by +3.0% and +3.0% in the plane and −2.6% along its normal", "values": {"work_of_separation_J_per_m2": 1.02, "shortest_distance_across_A": 2.85, "contact_potential_eV": 1.75}, "standard_errors": {}, "definitions": {"work_of_separation_J_per_m2": "The energy to part the interface into two relaxed slabs, with the film still strained.", "shortest_distance_across_A": "The shortest distance between an atom of the substrate and one of the film.", "contact_potential_eV": "The film's work function less the substrate's, on the bare faces that join."}, "search": ["the learned potential PET-MAD, with D3's dispersion, relaxed 32 placings, and has a work of separation of 1.09 J/m² for this one", "TiN ends, before relaxing and in one cell of its face, in TiN, TiN at 2.1 Å", "PdSb₂ ends, before relaxing and in one cell of its face, in Sb₂, Pd₂ at 0.8 Å, Sb₂ at 1.6 Å"], "other_endings": [], "bonding": "shortest distance across 2.85 Å (Sb–Ti, the film's atom first); contacts within 1.17 times their covalent radii and 0.7 Å of both atoms' shortest: Sb–Ti 4.5 per nm² at 2.85–2.86 Å, Pd–Ti 2.2 per nm² at 3.37 Å", "structure": {"cell_A": [[2.993, 5.986, 0.0], [-5.986, 2.993, 0.0], [0.0, 0.0, 38.4]], "symbols": "Ti N Ti N Ti N Ti N Ti N Ti N Ti N Ti N Ti N Ti N Ti N Ti N Ti N Ti N Ti N Ti N Ti N Ti N Ti N Ti N Ti N Ti N Ti N Ti N Ti N Ti N Ti N Ti N Ti N Ti N Sb Sb Pd Pd Sb Sb Sb Sb Pd Pd Sb Sb Sb Sb Pd Pd Sb Sb Sb Sb Pd Pd Sb Sb", "substrate_atoms": 60, "positions_from_the_learned_potential_A": [[-1.5, 4.49, 7.53], [-2.99, 2.99, 7.35], [-3.0, 2.99, 9.53], [-1.5, 4.49, 9.51], [-1.5, 4.49, 11.61], [-2.99, 2.99, 11.64], [-2.99, 2.99, 13.77], [-1.5, 4.49, 13.72], [-1.49, 4.49, 15.85], [-2.99, 2.99, 15.88], [-2.99, 2.99, 17.89], [-1.51, 4.5, 17.97], [-1.5, 7.48, 7.53], [-2.99, 5.99, 7.35], [-3.0, 5.98, 9.53], [-1.5, 7.48, 9.51], [-1.5, 7.48, 11.61], [-2.99, 5.98, 11.64], [-2.99, 5.99, 13.77], [-1.5, 7.48, 13.72], [-1.5, 7.49, 15.85], [-2.99, 5.98, 15.88], [-2.99, 5.98, 17.88], [-1.48, 7.48, 17.98], [-4.49, 4.49, 7.53], [-5.98, 2.99, 7.35], [2.99, 5.98, 9.53], [-4.49, 4.49, 9.51], [-4.49, 4.49, 11.61], [-2.99, 8.98, 11.64], [-0.0, 0.0, 13.77], [-4.49, 4.49, 13.72], [-4.5, 4.49, 15.84], [-2.99, 8.97, 15.87], [-5.97, 2.99, 17.92], [-4.48, 4.49, 17.97], [1.5, 4.49, 7.53], [0.0, 2.99, 7.35], [-0.0, 2.99, 9.53], [1.5, 4.49, 9.51], [1.49, 4.49, 11.61], [-0.0, 2.99, 11.64], [-0.0, 2.99, 13.77], [1.5, 4.49, 13.72], [1.49, 4.49, 15.84], [-0.0, 2.99, 15.85], [0.0, 3.0, 17.9], [1.5, 4.48, 17.94], [-1.5, 1.49, 7.53], [0.0, 5.99, 7.35], [-0.0, 5.98, 9.53], [-1.5, 1.49, 9.51], [-1.5, 1.5, 11.61], [-0.0, 5.98, 11.64], [-0.0, 5.99, 13.77], [-1.5, 1.5, 13.72], [-1.49, 1.49, 15.85], [0.0, 5.99, 15.89], [0.0, 5.99, 17.92], [-1.5, 1.5, 17.97], [-2.93, 5.05, 31.05], [-0.2, 7.43, 31.05], [-1.3, 3.11, 30.2], [-2.74, 7.57, 30.21], [0.52, 1.2, 29.91], [0.64, 4.89, 29.9], [-2.63, 5.7, 28.14], [-2.86, 2.08, 28.13], [-0.04, 5.46, 27.36], [-4.6, 4.0, 27.37], [2.52, 5.12, 26.66], [-0.42, 2.85, 26.66], [-3.43, 4.33, 24.96], [-0.5, 6.6, 24.96], [-1.63, 2.46, 24.26], [-3.06, 6.91, 24.25], [0.16, 0.55, 23.58], [0.32, 4.21, 23.6], [-2.55, 6.02, 21.71], [-2.65, 2.32, 21.73], [0.03, 5.72, 21.3], [-4.43, 4.21, 21.31], [2.58, 5.55, 20.7], [-0.14, 3.16, 20.71]], "relaxed_positions_A": [[-1.5, 4.49, 7.53], [-2.99, 2.99, 7.35], [-3.0, 2.99, 9.53], [-1.5, 4.49, 9.51], [-1.5, 4.49, 11.61], [-2.99, 2.99, 11.64], [-3.0, 2.99, 13.76], [-1.5, 4.49, 13.72], [-1.49, 4.49, 15.84], [-2.99, 3.0, 15.89], [-3.0, 3.0, 17.88], [-1.51, 4.5, 17.95], [-1.5, 7.48, 7.53], [-2.99, 5.99, 7.35], [-3.0, 5.98, 9.53], [-1.5, 7.48, 9.51], [-1.5, 7.48, 11.61], [-2.99, 5.98, 11.64], [-2.99, 5.99, 13.76], [-1.5, 7.48, 13.72], [-1.5, 7.49, 15.84], [-2.99, 5.99, 15.88], [-2.99, 5.98, 17.88], [-1.49, 7.48, 17.97], [-4.49, 4.49, 7.53], [-5.98, 2.99, 7.35], [2.99, 5.98, 9.53], [-4.49, 4.49, 9.51], [-4.49, 4.49, 11.61], [-2.99, 8.98, 11.64], [-0.0, -0.0, 13.76], [-4.49, 4.49, 13.71], [-4.51, 4.5, 15.83], [-2.99, 8.98, 15.86], [-5.97, 3.0, 17.91], [-4.48, 4.49, 17.94], [1.5, 4.49, 7.53], [0.0, 2.99, 7.35], [-0.0, 2.99, 9.53], [1.5, 4.49, 9.51], [1.49, 4.49, 11.61], [-0.0, 2.99, 11.64], [-0.0, 2.99, 13.76], [1.49, 4.49, 13.72], [1.5, 4.5, 15.84], [-0.0, 3.0, 15.86], [0.0, 3.01, 17.9], [1.5, 4.48, 17.92], [-1.5, 1.49, 7.53], [0.0, 5.99, 7.35], [-0.0, 5.98, 9.53], [-1.5, 1.49, 9.51], [-1.5, 1.5, 11.61], [-0.0, 5.98, 11.64], [-0.0, 5.99, 13.76], [-1.5, 1.5, 13.72], [-1.49, 1.49, 15.84], [-0.0, 5.99, 15.89], [-0.0, 6.0, 17.92], [-1.5, 1.5, 17.95], [-2.96, 4.98, 31.08], [-0.22, 7.35, 31.08], [-1.32, 3.03, 30.23], [-2.76, 7.49, 30.24], [0.5, 1.13, 29.94], [0.61, 4.82, 29.94], [-2.65, 5.63, 28.17], [-2.88, 2.0, 28.16], [-0.06, 5.38, 27.39], [-4.63, 3.93, 27.4], [2.49, 5.05, 26.69], [-0.45, 2.78, 26.69], [-3.44, 4.29, 24.98], [-0.5, 6.56, 24.98], [-1.65, 2.42, 24.29], [-3.07, 6.87, 24.27], [0.15, 0.5, 23.62], [0.31, 4.16, 23.63], [-2.55, 6.04, 21.69], [-2.64, 2.33, 21.74], [0.03, 5.74, 21.28], [-4.43, 4.21, 21.36], [2.57, 5.59, 20.71], [-0.11, 3.17, 20.74]], "largest_force_eV_per_A": 0.01}, "run_times": ["structure search with the learned potential PET-MAD and D3 (84 atoms): 130 s on 16 vCPUs (AMD EPYC).", "r²SCAN+rVV10 relaxation of a slab in our DFT code, 3 runs (24 to 84 atoms): 43 to 461 s each on 16 vCPUs (AMD EPYC, Intel Xeon).", "r²SCAN+rVV10 single point of a slab in our DFT code, 3 runs (24 to 84 atoms): 54 to 290 s each on 16 vCPUs (Intel Xeon)."]}